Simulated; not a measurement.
{"formula": "NaLi2LaCl6", "space_group": "R3", "property": "effective masses", "method": {"name": "r²SCAN without spin–orbit coupling or phonons, as the bare bands' conductivity masses, averaged over each edge's carriers at 300 K", "program": "The DFT code and BoltzTraP2 26.3.1"}, "notes": ["A carrier's mass is the harmonic mean over directions.", "The distance to the next band is the least at one k-point, among the states within 0.1 eV of the edge.", "Values are capped at 50 mₑ. A heavier mass is only rough, and the interpolation's noise can make it far too light.", "Coordinates of k are in the reciprocal axes of the conventional cell.", "The remaining notes are on the crystal's structure and ground state.", "The gap of a halide in r²SCAN is typically 25 to 35% too narrow, by our tests."], "caution": "Some of these results are doubtful; see the notes after them.", "structure": {"cell": {"a": 6.775, "c": 18.099}, "sites": [["Na", "3a", 0, 0, 0], ["Li", "3a", 0, 0, 0.2069], ["Li", "3a", 0, 0, 0.7055], ["La", "3a", 0, 0, 0.5022], ["Cl", "9b", 0.0489, 0.3417, 0.7752], ["Cl", "9b", 0.0499, 0.707, 0.2749]], "relaxed_in": "r²SCAN", "starting_structure": "a calculated one from the Alexandria database"}, "values": {"electron_mass_mₑ": "over 50", "electron_density_of_states_mass_mₑ": "over 50", "conduction_bottom_at": "Γ", "distance_to_the_next_conduction_band_eV": 0.04, "hole_mass_mₑ": 7.4, "hole_masses_by_direction_mₑ": {"in the ab plane": 13, "along c": 4.0}, "hole_density_of_states_mass_mₑ": 9.8, "effective_density_of_valence_states_at_300_K_per_cm3": 7.7e+20, "valence_top_at": "Γ", "distance_to_the_next_valence_band_eV": 0.01}, "ground_state": {"method": "r²SCAN", "program": "dft", "energy_above_hull_meV_per_atom": 52, "magnetic_order": "none"}, "notes_on_the_results": {"notes": ["Electrons, whose edge lies at Γ: 1400 mₑ in all directions. Their density-of-states mass, with all bands and valleys, is 55 mₑ. At the edge's own wavevector, the next band lies 0.05 eV higher. Among the states within 0.1 eV of the edge, that vertical distance falls to about 0.04 eV.", "HSE06 puts the conduction bottom near k = (0.2, 0.4, 1), so the electrons' masses may differ from these.", "With spin–orbit coupling the conduction bottom is at a point near k = (0, 0, 0.5), so the electrons' masses may differ from these."], "on_the_method": {"known_error": "We have no test on bands as narrow as its electrons' and holes', whose masses depend strongly on the functional, and whose real carriers often hop as small polarons."}}, "run_times": {"this_property": ["r²SCAN single point with band energies, 3 runs (10 atoms, 50 k-points): from 9 s (bands at 2 k-points) to 20 s (bands at 40 k-points) on 4 vCPUs (Intel Xeon), summing to 45 s.", "r²SCAN single point with band energies, 4 runs (10 atoms, 50 k-points): from 12 s (bands at 88 k-points) to 30 s (bands at 320 k-points) on 16 vCPUs (Intel Xeon), summing to 96 s.", "BoltzTraP2, band interpolation and Boltzmann transport (10 atoms, 14 bands, 376 irreducible k-points): 22 s on 4 vCPUs (AMD EPYC).", "Together these used 30 vCPU-minutes."]}}